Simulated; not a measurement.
{"property": "capture of carriers at a defect's level", "host": "α-Al₂O₃", "formula": "Al2O3", "space_group": "R-3c", "defect": "Ga on a site of Al next to Si on a site of Al", "symbol": "Ga_Al–Si_Al", "level": "(0/-1)", "series": ["Capture at the levels of Ga_Al–Si_Al in α-Al₂O₃", "Capture at the (0/-1) level of Ga_Al in α-Al₂O₃, alone and with a neighbouring defect", "Capture at the (0/-1) level of Si_Al in α-Al₂O₃, alone and with a neighbouring defect"], "method": "Every value is calculated by DFT, and not measured, in our plane-wave PAW DFT code. Each is under its method's name: the screened hybrid HSE06; DD-r²SCAN, which is r²SCAN with a share of 1/ε∞ = 0.322 of unscreened exact exchange; the middle-range hybrid HISS; or plain r²SCAN, whose gap is too narrow. The cell has 190 sites, on r²SCAN's lattice, with one mean-value k-point and smooth cutoffs centred on 510 eV (HSE06 and HISS) and 540 eV (DD-r²SCAN and r²SCAN). Each charge's start came from a search of many sites, shapes and spins in r²SCAN and HSE06, on an earlier build. HSE06 relaxed those starts. To find two states that a downhill path joins, one charge's structure is then given the other charge and relaxed. Each method relaxed both states at those spins, and followed each along the line through the minima, with closed shells kept unpolarised. Lower electronic states were searched for at both minima's structures, and not at the other points. The points take a looser SCF tolerance than the default, which moved a test's energy by under 0.2 meV. Where the carrier leaves its orbital on the defect, the difference of the two curves is extended as a straight line. Levels have Kumagai and Oba's correction (Phys. Rev. B 89, 195205), and count from that method's own band edges. The ions beyond the cell are added, as a second vibration that a point charge displaces, to the relaxation energies, Huang–Rhys factors, light, barriers and cross-sections. Cross-sections follow Alkauskas, Yan and Van de Walle (Phys. Rev. B 90, 075202), on each method's anharmonic curves. All take HSE06's electron–phonon coupling with the bands within 26 meV of the edge, uncorrected for the cell's charge, and a point charge's Sommerfeld factor at HSE06's harmonic mean mass. That analysis is by our own code. There is no spin–orbit coupling, dispersion term, vibrational entropy or narrowing of the gap by vibrations.", "lab_check": {"result": "This kind missed most of the marks that were set before it was compared with measurements. Only its levels passed. The figures are HSE06's, mostly for Si, Ge and GaN, and no gate oxide or silicon nitride was checked.", "levels": "Passed in HSE06 and DD-r²SCAN, and missed in the other two. 55 of 57 were found, and missed by 0.13 eV on average (10% of the gap), and by up to 0.67. DD-r²SCAN's missed by 0.13, HISS's by 0.18 and r²SCAN's by 0.28. Differences within a host missed by 0.14 eV, which is 90% of their mean size, though those over 0.2 eV had the right sign in 93% of pairs. The only three in oxides (Ga₂O₃ and ZnO) were all about 0.4 eV too shallow (34 to 71% of their depth). HSE06's gaps of GaN and AlN are 8% too narrow, and the other hybrids' 5 to 16% too wide. Oxides' gaps may be further off.", "relaxation_energies": "Missed. 20 were too large by 0.17 eV on average (53% of the measured mean), as an offset and not a factor, and the other hybrids' were larger still. In GaN about 0.07 eV of that comes from how the measured ones are defined. Changes within a host were good to 28%, and those over 0.1 eV had the right sign in 96% of pairs. Ten phonon energies were 37% too low, largely as they leave out the ions beyond the cell.", "light": "Missed. All 16 energies were too low, by 0.45 eV on average (17%; DD-r²SCAN's missed by 12% and HISS's by 11%) and by up to 1.3 in ZnO, though changes over 0.2 eV within a host all had the right sign. Ten widths in GaN were within 11% on average, but their order was unreliable.", "cross_sections": "Missed badly. 30 of 44 got a value. The 16 that release under three times their relaxation energy were off by a median factor of 10, and by up to 10⁵. The other 14 were off by a median factor of about 6,000, and by up to 10¹⁰ or more, nearly all too low, as were all 7 at attractive centres.", "barriers": "Missed. The cross-sections' own had a value for only 11, which missed by 0.02 eV on average, or as much as their size. Of the 16 classical barriers on the curves, 8 were under 0.1 eV, and the rest were 0.12 to 2.3 eV. So a high barrier or a small cross-section here doesn't show that the real capture is slow."}, "known_error": "A random sample, of 69 levels of 25 defects, was repeated in HSE06 in a cell about twice as large, at one k-point. In gaps over 2 eV the levels moved by 0.3% of the gap on average, the relaxation energies by 1.5% of their mean and the barriers by 5% of theirs. In narrower gaps those were 1.3%, 7% and 27%, the last mostly in a few cases. Cross-sections typically moved under twofold, but at worst by over 10⁵ (in Ge). By the later, fuller set of those repeats, about one in nine distances between the minima, and one in seven Huang–Rhys factors, moved by 10% or more. Searching 26 crossings in all coordinates changed their barriers by about 20% of their mean, and lowered 5 by over 0.1 eV. In a small cell, VASP's HSE06 repeated 172 sums of the two relaxation energies to 0.3% of their mean in the wider gaps, and to 0.5% in the narrower. In one more it ended in another electronic state, and was 55% higher. A barrier that rests on an extended curve is rough. Searching 61 defects again, with three times the random moves, found a lower state at 7 of their 183 stable charges (4%).", "definitions": "Q is the mass-weighted distance along the straight line from the higher charge's minimum (x = 0) to the lower's (x = 1). A charge's relaxation energy is its energy at the other's structure above its own minimum. Its phonon energy is from the cell's curvature along Q about that minimum, and its Huang–Rhys factor counts the phonons in its relaxation. A barrier on the curves is the least classical energy at which the two states meet, with the carrier at its band's edge. Tunnelling or a crossing off the line can make a real activation energy far lower, and a repulsive centre's field adds to it. Marcus's is (released − λ)²/4λ, for the mean relaxation energy λ, where the two are within twofold. A capture is inverted if it releases more than the final charge's relaxation energy. Light's energies are vertical ones, between the level and that band's edge. They're given where they lie in the gap and both charges keep the carrier on the defect, and don't show that it glows. A width is at half height, for a Gaussian. It takes one vibration along the line for all those in the cell, and so is narrower than they would give wherever soft and stiff ones both take part. A cross-section is for direct capture by many phonons alone, into one final structure, and is the coefficient over √(3kT/m), with the density-of-states mass. It leaves out capture through excited or hydrogen-like states, other vibrations, Auger capture and light, so a real one can be far larger. The carrier is taken to be in its band, though many oxides trap holes by themselves. A host's atom between the sites, with an empty site beside it, has sometimes just swung aside by about 1 Å, with its bonds whole. A small v is a vacancy.", "notes_with_values_in_HSE06_unless_they_name_another_method": ["Some of these results are doubtful; see the notes after them."], "band_gap_eV": {"HSE06": 8.11, "DD-r²SCAN": 10.15, "HISS": 9.45, "r²SCAN": 7.15}, "level_above_valence_band_eV": {"HSE06": 6.69, "DD-r²SCAN": 7.93, "HISS": 7.43, "r²SCAN": 5.95}, "distance_between_the_minima_u½Å": {"HSE06": 2.63, "DD-r²SCAN": 2.55, "HISS": 2.52, "r²SCAN": 2.6}, "longest_move_of_an_atom_Å": {"HSE06": 0.24, "DD-r²SCAN": 0.23, "HISS": 0.22, "r²SCAN": 0.24}, "part_of_each_relaxation_energy_from_ions_beyond_the_cell_eV": 0.39, "states": [{"charge": 0, "net_spin_μB": 1, "structure_in_HSE06": "One Si lies on a 6-fold site of Al, with 6 O at 1.81 to 1.82 Å. One Ga lies 0.38 Å from a 6-fold site of Al, with 6 O at 1.96 to 2.36 Å. Those two atoms are 2.91 Å apart.", "relaxation_energy_eV": {"HSE06": 1.66, "DD-r²SCAN": 1.75, "HISS": 1.79, "r²SCAN": 1.61}, "phonon_energy_meV": {"HSE06": 39, "DD-r²SCAN": 42, "HISS": 43, "r²SCAN": 38}, "Huang_Rhys_factor": {"HSE06": 36.0, "DD-r²SCAN": 36.0, "HISS": 36.0, "r²SCAN": 35.0}}, {"charge": -1, "net_spin_μB": 0, "structure_in_HSE06": "One Si lies on a 6-fold site of Al, with 6 O at 1.78 to 1.85 Å. One Ga lies 0.63 Å from a 6-fold site of Al, with 6 O at 2.10 to 2.58 Å. Those two atoms are 3.11 Å apart.", "relaxation_energy_eV": {"HSE06": 1.56, "DD-r²SCAN": 1.75, "HISS": 1.81, "r²SCAN": 1.43}, "phonon_energy_meV": {"HSE06": 40, "DD-r²SCAN": 43, "HISS": 44, "r²SCAN": 39}, "Huang_Rhys_factor": {"HSE06": 33.0, "DD-r²SCAN": 35.0, "HISS": 36.0, "r²SCAN": 30.0}}], "electron_capture": {"reaction": "Ga_Al–Si_Al(0) + e⁻ → Ga_Al–Si_Al(-1)", "centre": "neutral", "energy_released_eV": {"HSE06": 1.43, "DD-r²SCAN": 2.22, "HISS": 2.02, "r²SCAN": 1.2}, "barrier_rests_on_an_extended_curve_in": "DD-r²SCAN and HISS", "barrier_on_the_curves_eV": {"HSE06": 0.0, "DD-r²SCAN": 0.04, "HISS": 0.01, "r²SCAN": 0.01}, "Marcus's_barrier_eV": {"HSE06": 0.01, "DD-r²SCAN": 0.03, "HISS": 0.01, "r²SCAN": 0.02}, "emitted_light_eV": {"DD-r²SCAN": 0.46, "HISS": 0.21}, "absorbed_light_that_frees_the_carrier_eV": {"HSE06": 3.09, "DD-r²SCAN": 3.97, "HISS": 3.81, "r²SCAN": 2.81}, "doubts_on_the_cross_section": "A value over 1.1e-13 cm² passes what s-wave scattering allows at 300 K, so it only shows that the capture is very fast.", "direct_multiphonon_cross_section_at_300_K_cm²": {"HSE06": 1.3e-13, "DD-r²SCAN": 5.5e-14, "HISS": 1e-13, "r²SCAN": 1e-13}, "its_range_among_the_hybrids_in_decades": 0.4, "in_HSE06": {"coupling_eV_per_u½Å": 0.14, "coupling_taken_at": "Ga_Al–Si_Al(-1)", "Sommerfeld_factor_at_300_K": 1.0, "coefficient_at_300_K_cm³_per_s": 2.4e-06, "cross_section_cm²": {"150 K": 2e-13, "450 K": 9.2e-14}, "its_activation_energy_near_300_K_eV": -0.02}}, "hole_capture": {"reaction": "Ga_Al–Si_Al(-1) + h⁺ → Ga_Al–Si_Al(0)", "centre": "attractive", "energy_released_eV": {"HSE06": 6.69, "DD-r²SCAN": 7.93, "HISS": 7.43, "r²SCAN": 5.95}, "barrier_on_the_curves_eV": {"HSE06": "over 2.5", "DD-r²SCAN": "over 2.5", "HISS": "over 2.5", "r²SCAN": "over 2.5"}, "Marcus's_barrier_eV": {"HSE06": "over 2.5", "DD-r²SCAN": "over 2.5", "HISS": "over 2.5", "r²SCAN": "over 2.5"}, "emitted_light_eV": {"HSE06": 5.03, "DD-r²SCAN": 6.18, "HISS": 5.64, "r²SCAN": 4.34}, "its_width_at_0_K_eV": {"HSE06": 0.7, "DD-r²SCAN": 0.73, "HISS": 0.74, "r²SCAN": 0.7}, "absorbed_light_that_frees_the_carrier_eV": {"DD-r²SCAN": 9.68, "HISS": 9.24}, "doubts_on_the_cross_section": "In HSE06 the capture releases over three times its relaxation energy, where one vibration gives far too little, and other routes usually take over. An attractive centre often captures much faster through its hydrogen-like states.", "direct_multiphonon_cross_section_at_300_K_cm²": {"HSE06": "under 1e-24", "DD-r²SCAN": "under 1e-24", "HISS": "under 1e-24", "r²SCAN": "under 1e-24"}, "in_HSE06": {"coupling_eV_per_u½Å": 0.015, "coupling_taken_at": "Ga_Al–Si_Al(0)", "Sommerfeld_factor_at_300_K": 15.0}}, "agreement_between_methods": {"the_level_lies": {"in the gap's upper half": "HSE06, DD-r²SCAN, HISS and r²SCAN"}, "the_lower_barrier_on_the_curves_is": {"the electron's": "HSE06, DD-r²SCAN, HISS and r²SCAN"}, "the_electron's_capture_is": {"not inverted": "HSE06 and r²SCAN", "inverted": "DD-r²SCAN and HISS"}, "the_hole's_capture_is": {"inverted": "HSE06, DD-r²SCAN, HISS and r²SCAN"}, "range_of_λ_among_the_hybrids_as_percent_of_its_mean": 11}, "atoms_in_HSE06": {"orbital_that_takes_the_carrier": "By Löwdin's projections at x = 0.5 and one k-point, which can make like atoms differ, it has 48% on Ga1 (mostly s), 10% on O8 (mostly p), 10% on O9 (mostly p) and 10% on O7 (mostly p), and 2% on the half of the atoms that is furthest from the defect.", "bonds_and_near_distances_that_change_most_Å_from_0_to_-1": ["O8–Ga1 1.962 → 2.099", "O7–Ga1 1.962 → 2.099", "O9–Ga1 1.962 → 2.099", "O11–Al3 2.023 → 2.096", "Al1–O10 2.023 → 2.096", "Al2–O12 2.023 → 2.096"], "columns": "atom | place at x = 0, in Å from the defect's middle | move to x = 1, in Å | moments at x = 0 and 1, in μB | Bader charges likewise", "nearest_atoms": ["Si1 | 0.00 0.00 1.45 | 0.00 0.00 -0.04 | 0.01 0.00 | 3.30 3.30", "Ga1 | 0.00 0.00 -1.45 | 0.00 0.00 -0.24 | 0.40 0.00 | 1.45 0.85", "O1 | 0.76 1.26 0.40 | 0.01 0.01 0.03 | 0.04 0.00 | -1.68 -1.70", "O2 | 0.71 -1.29 0.40 | 0.01 -0.01 0.03 | 0.04 0.00 | -1.68 -1.70", "O3 | -1.47 0.03 0.40 | -0.01 0.00 0.03 | 0.04 0.00 | -1.68 -1.70", "O4 | -0.69 1.40 2.39 | 0.00 0.01 0.01 | 0.00 0.00 | -1.71 -1.71", "O5 | 1.56 -0.10 2.39 | 0.01 0.00 0.01 | 0.00 0.00 | -1.71 -1.71", "O6 | -0.86 -1.30 2.39 | -0.01 0.00 0.01 | 0.00 0.00 | -1.71 -1.71", "O7 | -1.05 1.58 -1.95 | -0.10 0.16 0.02 | 0.11 0.00 | -1.64 -1.70", "O8 | -0.85 -1.70 -1.95 | -0.09 -0.16 0.02 | 0.11 0.00 | -1.64 -1.70", "O9 | 1.90 0.12 -1.95 | 0.19 0.00 0.02 | 0.11 0.00 | -1.64 -1.70", "Al1 | -2.37 1.38 -0.57 | 0.03 -0.01 0.01 | 0.01 0.00 | 2.59 2.59", "Al2 | 2.38 1.36 -0.57 | -0.03 -0.02 0.01 | 0.01 0.00 | 2.59 2.59", "Al3 | -0.01 -2.74 -0.57 | 0.00 0.03 0.01 | 0.01 0.00 | 2.59 2.59", "O10 | -3.18 2.67 -1.90 | -0.07 0.03 0.01 | 0.01 0.00 | -1.72 -1.72", "O11 | -0.72 -4.08 -1.90 | 0.01 -0.08 0.01 | 0.01 0.00 | -1.72 -1.72", "O12 | 3.90 1.42 -1.90 | 0.06 0.05 0.01 | 0.01 0.00 | -1.72 -1.72"]}, "curves_in_HSE06": {"columns": "x | Q in u½Å | the cell's energy in eV above its own minimum, of Ga_Al–Si_Al(0) | of Ga_Al–Si_Al(-1). Brackets mark a point that the curve leaves out, as one charge's electrons are changing their state there or before it, and a dash one that wasn't obtained.", "points": ["-2.40 | -6.31 | 4.772 | –", "-1.22 | -3.21 | 1.162 | (2.929)", "-0.71 | -1.86 | 0.552 | (2.330)", "-0.33 | -0.87 | 0.134 | (1.776)", "0.00 | 0.00 | 0.000 | 1.164", "0.25 | 0.66 | 0.080 | 0.700", "0.50 | 1.32 | 0.320 | 0.323", "0.75 | 1.97 | 0.718 | 0.082", "1.00 | 2.63 | 1.266 | 0.000", "1.33 | 3.49 | 2.196 | 0.141", "1.68 | 4.41 | 3.421 | 0.595", "2.04 | 5.37 | 4.932 | 1.389", "2.44 | 6.42 | 6.792 | 2.585"]}, "host_crystal": {"primitive_cell_Å": ["-4.7596 0.0000 0.0000", "2.3798 -4.1219 0.0000", "-2.3798 1.3740 4.3321"], "supercell_matrix": [[-2, -3, -1], [0, 2, -1], [3, 0, -1]], "nearest_image_Å": 12.7, "means_over_directions_in_r²SCAN": {"optical_permittivity": 3.1, "static_permittivity": 10.1, "mean_longitudinal_optical_phonon_meV": 108}, "masses_of_one_band_and_valley_in_HSE06": {"electron": {"density_of_states": 0.38, "harmonic_mean": 0.38}, "hole": {"density_of_states": 2.1, "harmonic_mean": 0.9}}}, "notes_on_the_results": {"notes_with_values_in_HSE06_unless_they_name_another_method": ["Ga_Al–Si_Al(0) is never the lowest charge (a negative U), by at least 0.28 eV: +1 and -1 are equal at 6.97 eV from the valence band's edge."]}, "run_times": ["HSE06 relaxation and search for lower electronic states in our DFT code, 3 runs (190 atoms): 19 to 33 s each on one H100.", "HSE06 in our DFT code: both charges' relaxations, the points of both curves, and the searches for lower electronic states (190 atoms): 136 s on one H100.", "HSE06 relaxation of the perfect supercell, and band edges in the primitive cell, in our DFT code (190 atoms): 22 s on one H200.", "HSE06 electron–phonon couplings with the band edges in our DFT code (190 atoms): 124 s on one H100.", "DD-r²SCAN in our DFT code: both charges' relaxations, the points of both curves, and the searches for lower electronic states (190 atoms): 187 s on one H100.", "DD-r²SCAN relaxation of the perfect supercell, and band edges in the primitive cell, in our DFT code (190 atoms): 14 s on one H200.", "HISS in our DFT code: both charges' relaxations, the points of both curves, and the searches for lower electronic states (190 atoms): 200 s on one H100.", "HISS relaxation of the perfect supercell, and band edges in the primitive cell, in our DFT code (190 atoms): 28 s on one H200.", "r²SCAN in our DFT code: both charges' relaxations, the points of both curves, and the searches for lower electronic states (190 atoms): 776 s on 32 vCPUs (AMD EPYC 9755).", "r²SCAN relaxation of the perfect supercell, and band edges in the primitive cell, in our DFT code (190 atoms): 12 s on 32 vCPUs (AMD EPYC)."]}